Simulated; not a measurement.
{"formula": "Bi2O2S", "space_group": "Pnnm", "property": "point defect", "of": {"defect": "S vacancy"}, "method": {"name": "r²SCAN supercell at one k-point, searched from several starting structures in PBEsol, corrected for its size, and set against HSE06's band edges", "program": "VASP 6.6.1, with our DFT code for the band edges and the permittivity, and pydefect 0.10.1 for the correction", "known_error": "Seven anion vacancies' levels were 0.6 eV from measured ones on average; formation energies were 0.5 eV off for Schottky and Frenkel pairs, nearly all in halides, and a like calculation of neutral oxygen vacancies was 0.8 eV off."}, "notes": ["The remaining notes are on the crystal's structure and ground state.", "Without spin–orbit coupling, the gap in r²SCAN of a compound of Pb, Bi or Po can be far wider than the real one, as it is in PbTe and Bi₂Te₃.", "With spin–orbit coupling a gap in r²SCAN is usually too narrow, so it needn't be nearer the real one than the gap without."], "caution": "Some of these results are doubtful; see the notes after them.", "structure": {"cell": {"a": 3.92, "b": 11.965, "c": 3.849}, "sites": [["Bi", "4g", 0.1111, 0.3556, 0], ["O", "4g", 0.4232, 0.7486, 0], ["S", "2a", 0, 0, 0]], "relaxed_in": "r²SCAN", "starting_structure": "a calculated one from the Materials Project"}, "values": {"host_band_gap_eV": 1.58, "stable_charges": [2, 1, 0], "further_charges_may_be_stable": true, "transition_levels": [{"charges": "+2/+1", "above_valence_band_eV": 1.57, "below_conduction_band_eV": 0.0, "kind": "shallow donor"}, {"charges": "+1/0", "above_valence_band_eV": 1.58, "below_conduction_band_eV": 0.0, "kind": "shallow donor"}], "formation_energy_with_fermi_level_at_valence_band_top_eV": {"+2": -1.98, "+1": -0.41, "0": 1.17}, "formation_energy_with_fermi_level_in_mid_gap_eV": -0.4, "growth_for_these_energies": {"favours_the_defect": "most", "chemical_potentials_from_elements_at_0_K_eV": {"S": -0.94}, "in_equilibrium_with": ["elemental Bi", "solid Bi₁₄O₂₀(SO₄) from the Materials Project"]}, "opposite_growth": {"chemical_potentials_from_elements_at_0_K_eV": {"S": -0.52}, "in_equilibrium_with": ["solid Bi₂OS₂ from the Materials Project", "solid Bi₂O₂(SO₄) from OQMD"], "adds_to_formation_energy_eV": 0.43}}, "ground_state": {"method": "r²SCAN", "program": "our DFT code", "energy_above_hull_meV_per_atom": 0, "magnetic_order": "none"}, "notes_on_the_results": {"notes": ["Charges from +2 to 0 were calculated, in a supercell of 80 atoms whose images lie 11.0 Å apart. There, at one mean-value k-point, away from Γ, VASP relaxed five defect structures with PBEsol, and then, with r²SCAN, the best at each charge that the defect held. A relaxation stops, often at its first step in the second functional, once it is predicted to gain under 4 meV more in the first or 8 meV in the second, and that gain is counted. One that runs out of steps may have up to 50 meV left. The size correction (after Kumagai and Oba) uses a static permittivity of 124 to over 200 by axis.", "Aligned by the mean electrostatic potential, HSE06's valence-band top lies 0.33 eV below r²SCAN's, and its conduction-band bottom 0.03 eV above r²SCAN's, whose gap is 1.21 eV with the supercell's settings. These values leave out spin–orbit coupling, which narrows the ground state's gap by 0.31 eV. Unless it is said below, a deep level stays put while those edges move, so its depth changes by that edge's shift.", "The level (+2/+1) is shallow: no deeper state of its electron was found by a search that began in PBEsol, and a hydrogen-like model with a calculated band mass of 0.23 free-electron masses binds it by under 0.01 eV. The level (+1/0) is shallow: no deeper state of its electron was found by a search that began in PBEsol, and a hydrogen-like model with a calculated band mass of 0.23 free-electron masses binds it by under 0.01 eV.", "At a charge of +2, its 8 nearest Bi (at first 3.00 to 3.53 Å away) move about 0.1 Å outwards, and its 6 nearest O (at first 3.44 to 3.56 Å away) move by under 0.05 Å on average.", "No run was made at a negative charge, since the search stops where PBEsol shows no level of the defect's own for more electrons, so such a state isn't ruled out.", "O₂ is taken as no richer than at 1000 K and 1 bar, and all else is at 0 K. With the Fermi level less than 0.99 eV above the valence-band top its energy is below zero, so it would form until it had pushed the Fermi level back."]}, "run_times": {"this_property": ["Our DFT code, r²SCAN single point, 2 runs (10 atoms): 6 s (50 k-points) and 9 s (196 k-points) on 4 vCPUs (Intel Xeon).", "Our DFT code, HSE06 single point with band energies (10 atoms, 96 k-points, bands at 1 k-point): 40 s on 16 vCPUs (AMD EPYC).", "Our DFT code, r²SCAN single point with band energies (10 atoms, 96 k-points, bands at 4 k-points): 9 s on 4 vCPUs (Intel Xeon).", "Our DFT code, r²SCAN DFPT Γ-point phonons, permittivity and Born charges with their ground state (10 atoms, 100 k-points, 400-point k-mesh for the field's response in a reduced basis): 4.5 min on 16 vCPUs (Intel Xeon).", "pydefect, finite-size charge corrections, 4 runs: 2 to 4 s each on 4 vCPUs (Intel Xeon), summing to 11 s.", "Its runs, timed or not, include those on the perfect crystal, and any on an element, but not those behind its hull of competing phases."]}}